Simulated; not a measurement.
{"formula": "LaOCl", "space_group": "P4/nmm", "property": "effective masses", "method": {"name": "r²SCAN without spin–orbit coupling or phonons, as the bare bands' conductivity masses, averaged over each edge's carriers at 300 K", "program": "The DFT code and BoltzTraP2 26.3.1", "known_error": "In our tests against HSE06 with spin–orbit coupling, r²SCAN's mean masses were 8% off for the electrons of 12 semiconductors and 13% off for the holes of nine, which were mostly too light."}, "notes": ["A carrier's mass is the harmonic mean over directions.", "The distance to the next band is the least at one k-point, among the states within 0.1 eV of the edge.", "Coordinates of k are in the reciprocal axes of the conventional cell.", "The remaining notes are on the crystal's structure and ground state.", "The gap in r²SCAN is typically 20 to 30% too narrow, by our tests."], "values": {"electron_mass_mₑ": 0.82, "electron_masses_by_direction_mₑ": {"in the ab plane": 0.71, "along c": 1.2}, "electron_density_of_states_mass_mₑ": 0.83, "effective_density_of_conduction_states_at_300_K_per_cm3": 1.9e+19, "conduction_bottom_at": "Γ", "distance_to_the_next_conduction_band_eV": 0.68, "hole_mass_mₑ": 2.1, "hole_masses_by_direction_mₑ": {"in the ab plane": 1.8, "along c": 3.4}, "hole_density_of_states_mass_mₑ": 8.2, "effective_density_of_valence_states_at_300_K_per_cm3": 5.9e+20, "valence_top_at": "near k = (0.23, 0, 0.5)", "distance_to_the_next_valence_band_eV": 0.0}, "structure": {"origin_choice": 2, "cell": {"a": 4.119, "c": 6.947}, "sites": [["La", "2c", 0.25, 0.25, 0.1744], ["O", "2a", 0.75, 0.25, 0], ["Cl", "2c", 0.25, 0.25, 0.6317]], "relaxed_in": "r²SCAN", "starting_structure": "a measured one from the Crystallography Open Database"}, "ground_state": {"method": "r²SCAN", "program": "dft", "energy_above_hull_meV_per_atom": 0, "magnetic_order": "none"}, "notes_on_the_results": {"notes": ["The valence band comes within 0.02 eV of its top at Γ too."]}, "run_times": {"this_property": ["r²SCAN single point with band energies, 7 runs (6 atoms, 72 k-points): from 6 s (bands at 1 k-point) to 20 s (bands at 320 k-points) on 4 vCPUs (AMD EPYC), summing to 82 s.", "BoltzTraP2, band interpolation and Boltzmann transport (6 atoms, 4 bands, 684 irreducible k-points): 30 s on 4 vCPUs (AMD EPYC).", "Together these used 7.5 vCPU-minutes."]}}